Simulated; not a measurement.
{"formula": "Rh5Ga4Ge", "space_group": "P4/mmm", "property": "plasma frequency and Fermi velocity", "method": {"name": "r²SCAN", "program": "The DFT code and BoltzTraP2 26.3.1", "known_error": "In our tests on 28 metals, its plasma frequencies missed the measured ones by 13% in the median and were mostly too high, most of all in the magnets Fe and FeSn, at 1.7 and 2.6 times the measured."}, "notes": ["BoltzTraP2 interpolated the bands from 952 irreducible k-points. The sums over the Fermi surface are at 300 K, without spin–orbit coupling. The plasma frequency is Drude's, unscreened. All electrons are taken to have one mean free path λ, which isn't calculated. Correlations that make electrons heavier are left out."], "values": {"plasma_frequency_eV": 4.44, "rms_fermi_velocity_1e5_m_per_s": 5.4, "resistivity_times_mean_free_path_1e-16_ohm_m2": 14.9, "lowest_plasma_frequency_eV": 4.24, "highest_plasma_frequency_eV": 4.82, "resistivity_times_mean_free_path_along_best_axis_1e-16_ohm_m2": 11.6, "resistivity_times_mean_free_path_along_worst_axis_1e-16_ohm_m2": 17.4}, "structure": {"cell": {"a": 2.95, "c": 15.716}, "sites": [["Rh", "1a", 0, 0, 0], ["Rh", "2g", 0, 0, 0.1963], ["Rh", "2g", 0, 0, 0.3978], ["Ga", "2h", 0.5, 0.5, 0.0984], ["Ga", "2h", 0.5, 0.5, 0.2957], ["Ge", "1d", 0.5, 0.5, 0.5]], "relaxed_in": "r²SCAN", "starting_structure": "a calculated one from the Alexandria database"}, "ground_state": {"method": "r²SCAN", "program": "dft", "energy_above_hull_meV_per_atom": 63, "magnetic_order": "none"}, "notes_on_the_results": {"notes": ["The plasma frequency is 4.24 eV in the ab plane and 4.82 along c, with a root mean square of 4.44. On their own k-mesh, these sums have 0.35 states per eV and atom at the Fermi level.", "The resistivity times λ is 17.4 × 10⁻¹⁶ Ω m² in the ab plane and 11.6 along c, with a harmonic mean of 14.9."]}, "run_times": {"this_property": ["r²SCAN single point with band energies (10 atoms, 507 k-points, bands at 63 k-points): 15 s on 4 vCPUs (AMD EPYC).", "r²SCAN single point with band energies, 7 runs (10 atoms, 507 k-points): from 9 s (bands at 156 k-points) to 19 s (bands at 320 k-points) on 16 vCPUs (AMD EPYC), summing to 88 s.", "BoltzTraP2, band interpolation and Boltzmann transport, 4 runs (10 atoms): from 8 s (8 bands, 63 irreducible k-points) to 17 s (11 bands, 952 irreducible k-points) on 4 vCPUs (AMD EPYC), summing to 44 s.", "Together these used 27 vCPU-minutes."]}}